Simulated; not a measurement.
{"formula": "Ca2N", "space_group": "R-3m", "property": "relaxed structure and ground state", "method": {"name": "optB88-vdW", "program": "VASP 6.6.1", "in_general": "The crystal is relaxed with density functional theory in VASP, a plane-wave PAW code, using optB88-vdW, a nonlocal van der Waals functional, with spin. DFT starts from a learned potential's guess (PET-MAD or PET-OMat) where that lies near the starting structure, and from the starting structure too where the guess goes far. A few collinear magnetic orders are tried wherever a moment survives, and the relaxation keeps the starting symmetry unless such an order lowers it. All this is at 0 K, for perfectly ordered crystals, without zero-point energy, spin–orbit coupling or a Hubbard U. VASP gives the energies, forces and stresses, and our own optimiser moves the atoms and the cell, with the stress corrected for the finite cutoff."}, "values": {"volume_Å3_per_atom": 23.32, "density_g_per_cm3": 2.23, "formation_energy_eV_per_atom": -0.967, "band_gap_eV": 0.0, "magnetic_order": "none"}, "structure": {"cell": {"a": 3.575, "c": 18.961}, "sites": [["Ca", "6c", 0, 0, 0.2674], ["N", "3a", 0, 0, 0]], "relaxed_in": "optB88-vdW", "starting_structure": "a measured one from the Crystallography Open Database", "before_relaxation": {"space_group": "R-3m", "cell": {"a": 3.627, "c": 18.972}, "sites": [["Ca", "6c", 0, 0, 0.2663], ["N", "3a", 0, 0, 0]]}}, "measured": ["Measured at 298 K: a = 3.627 Å and c = 18.972 Å (Baker et al., Acta Crystallographica E, 2001; COD 2200084). The relaxed volume is 2.9% smaller. In the measured cell, the relaxed fractional coordinates put every atom within 0.03 Å of its measured place."], "notes_on_the_results": {"notes": ["Relaxed Ca₂N: space group R-3m, 3 atoms in the primitive cell, 23.32 Å³ per atom, 2.23 g/cm³", "Neighbours: Ca has 3 N at 2.41 Å [CaN₃, with angles of 96°]. N has 6 Ca at 2.41 Å [NCa₆ octahedron, angles 84 to 96°]. The shortest Ca–Ca distance is 3.24 Å.", "The strongest bonds, judged by their lengths, form layers, and the shortest contact between those is Ca–Ca at 4.34 Å.", "Formation energy: −0.967 eV per atom, from fcc Ca (space group Fm-3m) and N₂ molecules.", "Magnetism: no moments survive from a start with parallel spins. The first, coarse run had moments, which died in the relaxation.", "Band gap (optB88-vdW): none, so it is a metal. The density of states at the Fermi level, averaged over about 0.1 eV, is 0.31 per eV per atom."]}, "run_times": {"this_calculation": ["VASP, optB88-vdW single point (3 atoms, 64 k-points, spin-polarised, light settings): 22 s on 16 vCPUs (AMD EPYC).", "The learned potential PET-OMat, finite-difference Hessian to precondition DFT's relaxation, 2 runs (3 atoms): 9 to 10 s each on 4 vCPUs (AMD EPYC).", "VASP, optB88-vdW relaxation, 2 runs (3 atoms): 2.2 min (1,728 k-points, 3 steps) and 3.1 min (256 k-points, spin-polarised, 5 steps) on 16 vCPUs (AMD EPYC).", "VASP, optB88-vdW single point with band energies (3 atoms, 784 k-points, bands at 180 k-points): 67 s on 16 vCPUs (Intel Xeon).", "Together these used 1.8 vCPU-hours."]}}